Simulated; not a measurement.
{"formula": "PaSc2Fe2", "space_group": "Immm", "property": "electric field gradients and quadrupole couplings", "method": {"name": "r²SCAN", "program": "dft", "known_error": "In our tests on 74 crystals, 83 quadrupole couplings of various elements lay typically 10% from the measured ones, and within 25% four times in five, though small ones can be far off."}, "notes": ["The gradients are for atoms at rest. Vzz is the tensor's principal value of largest size. A coupling is the size of eQVzz/h, for the isotope's tabulated quadrupole moment Q (Stone, IAEA, INDC(NDS)-0833, 2021).", "Spin–orbit coupling is left out, which can move the gradients at and beside Pa. In our tests it moved some heavy elements' by next to nothing, and Bi's in Bi₂Se₃ by over half.", "The remaining notes are on the crystal's structure and ground state.", "Few compounds of Pa have been made, so a missing competing phase is likelier than usual.", "r²SCAN puts the magnetic metals Cr, Fe and Co too low in energy beside many of their compounds, so one that has been made can seem unstable, most of all where that element is among its competing phases.", "DFT can miss strong correlation in the 5f bands of protactinium, so the real states at the Fermi level may be quite different."], "caution": "Some of these results are doubtful; see the notes after them.", "values": {"sites": {"Pa": {"Vzz_1e21_V_per_m2": null}, "Sc": {"Vzz_1e21_V_per_m2": 1.99, "asymmetry": 0.64, "Vzz_axis": "along b", "isotope": "45Sc", "quadrupole_coupling_size_MHz": 10.6, "highest_NQR_line_MHz": 2.17}, "Fe": {"Vzz_1e21_V_per_m2": 3.17, "asymmetry": 0.49}}}, "structure": {"cell": {"a": 3.551, "b": 5.614, "c": 9.003}, "sites": [["Pa", "2a", 0, 0, 0], ["Sc", "4j", 0.5, 0, 0.302], ["Fe", "4h", 0, 0.2024, 0.5]], "relaxed_in": "r²SCAN", "starting_structure": "a calculated one from the Alexandria database"}, "ground_state": {"method": "r²SCAN", "program": "dft", "energy_above_hull_meV_per_atom": 61, "magnetic_order": "none"}, "notes_on_the_results": {"notes": ["In 10²¹ V/m², Vzz comes out as −51.5 (asymmetry 0.22) at Pa. That isn't given as a value, since the f shell may be partly filled, and this calculation can't be relied on for which of its orbitals are filled.", "At Fe, a coarser mesh of k-points may change the gradient by up to a quarter, or by 0.04 × 10²¹ V/m² where it is small."]}, "run_times": {"this_property": ["r²SCAN single point with electric field gradients (5 atoms, 4,608 k-points): 17 s on 16 vCPUs (AMD EPYC).", "r²SCAN single point with electric field gradients (5 atoms, 2,160 k-points): 96 s on 4 vCPUs (Intel Xeon).", "Together these used 11 vCPU-minutes."]}}